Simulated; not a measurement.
{"formula": "TlEuS2", "space_group": "R-3m", "property": "magnetic moments under pressure", "method": {"name": "r²SCAN+rVV10, from cells of slightly less and more volume with the shape and atoms relaxed, at 0 K", "program": "dft", "known_error": "In our tests of r²SCAN on three strongly magnetic metals, the net moment's fall with pressure was within 12% of the measured one in two of them, but three times too small in YFe₂, and in 29 crystals whose d ln m/d ln V was 1 or more, another meta-GGA found no magnetic order in half, and typically differed by a factor of two in the rest."}, "notes": ["The values leave out spin–orbit coupling.", "The remaining notes are on the crystal's structure and ground state.", "r²SCAN can make the volume of a compound of divalent Eu 5% too small. It also binds trivalent Eu too weakly, by about 0.6 eV for each Eu atom beyond its usual error, in our test against measurement."], "caution": "The crystal's structure or ground state is in some doubt; see the notes after the results.", "structure": {"cell": {"a": 4.145, "c": 21.399}, "sites": [["Tl", "3a", 0, 0, 0], ["Eu", "3b", 0, 0, 0.5], ["S", "6c", 0, 0, 0.2362]], "relaxed_in": "r²SCAN+rVV10", "starting_structure": "a calculated one from the Materials Project"}, "values": {"log_moment_slope_with_log_volume": 0.1, "hydrostatic_bulk_modulus_GPa": 44.5}, "ground_state": {"method": "r²SCAN+rVV10", "program": "dft", "energy_above_hull_meV_per_atom": 34, "magnetic_order": "antiferromagnetic"}, "notes_on_the_results": {"notes": ["With 2% less and more volume (steps of 0.02 in ln V), and the shape and atoms relaxed, in the same magnetic order, the pressure changes by +0.93 and −0.85 GPa, which is a bulk modulus of 44.5 GPa. Each 1% of volume changes a by 0.29% and c by 0.42%.", "The integral of the spin density's size, which is 1.71 μB per atom, changes by −0.19% when squeezed and by +0.20% when stretched, so d ln m/d ln V is 0.10.", "The remaining notes are on the crystal's structure and ground state.", "Its Eu has a moment of about 6 μB, which marks it as trivalent, or nearly so. The real trivalent ion has no moment in its ground state, since its orbital moment, which is left out here, cancels its spin. r²SCAN+rVV10 also puts its one empty majority-spin 4f level at or just above the Fermi level, which closes any real gap or makes it far too narrow.", "r²SCAN puts europium's filled 4f states too high, which often closes a gap. In that functional the crystal's electrons nearly fill whole bands, so the real one may well be a semiconductor.", "r²SCAN+rVV10 can choose the wrong magnetic order in a metal."]}, "run_times": {"this_property": ["r²SCAN+rVV10 relaxation in a fixed cell, 5 runs (8 atoms, 432 k-points, spin-polarised): from 10 s (1 step) to 15 s (3 steps) on 16 vCPUs (AMD EPYC), summing to 64 s."]}}